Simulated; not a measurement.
{"formula": "KAs2", "space_group": "C2/m", "property": "spin–orbit splittings at the band edges", "method": {"name": "r²SCAN with spin–orbit coupling", "program": "dft", "known_error": "In our tests on 11 semiconductors with no atom heavier than tellurium, r²SCAN's split-off energies were typically 5% under the measured ones (in Carrier and Wei, arXiv:cond-mat/0403409), while its gaps are usually too narrow, and its spin splittings have had only one test against measurement (Sakano et al., arXiv:1205.3005)."}, "notes": ["The bands, and so the gap, were made self-consistent with spin–orbit coupling, with no atom moved.", "The crystal has an inversion, which with time reversal keeps every level twofold, so no band's spins are split.", "Coordinates of k are in the reciprocal axes of the conventional cell."], "caution": "The crystal's structure or ground state is in some doubt; see the notes after the results.", "values": {"r²SCAN_gap_without_the_coupling_eV": 0.78, "r²SCAN_gap_with_the_coupling_eV": 0.77, "valence_top_at": "near k = (0, 0.11, 0.5)", "conduction_bottom_at": "zone-boundary point k = (0, 0, 0.5)", "valence_spin_splitting_meV": 0, "valence_spin_splitting_coefficient_α_eV_Å": 0, "conduction_spin_splitting_meV": 0, "conduction_spin_splitting_coefficient_α_eV_Å": 0}, "structure": {"cell": {"a": 12.946, "b": 3.631, "c": 8.913, "beta": 125.53}, "sites": [["K", "4i", 0.1894, 0, 0.1828], ["As", "4i", 0.0682, 0, 0.4447], ["As", "4i", 0.4694, 0, 0.2203]], "relaxed_in": "r²SCAN+rVV10", "starting_structure": "a calculated one from the Alexandria database"}, "ground_state": {"method": "r²SCAN+rVV10", "program": "dft", "energy_above_hull_meV_per_atom": 19, "magnetic_order": "none"}, "notes_on_the_results": {"notes": ["Without the coupling, neither edge is a threefold level that lies clear of the other bands, so no split-off energy is given.", "The remaining notes are on the crystal's structure and ground state.", "At its size, the gap in r²SCAN+rVV10 is typically 20 to 40% too narrow, by our tests, and can be under half the real one."]}, "run_times": {"this_property": ["r²SCAN single point, 2 runs (6 atoms): 6 s (60 k-points) and 19 s (240 k-points) on 4 vCPUs (Intel Xeon).", "r²SCAN single point with band energies (6 atoms, 135 k-points, bands at 220 k-points): 7 s on 16 vCPUs (Intel Xeon).", "r²SCAN single point with band energies, 2 runs (6 atoms, 135 k-points): 15 s (bands at 32 k-points) and 15 s (bands at 26 k-points) on 4 vCPUs (Intel Xeon).", "r²SCAN+SOC single point with band energies (6 atoms, 108 k-points, with a search for the band edges over many further k-points): 15 s on 16 vCPUs (Intel Xeon).", "Together these used 9.5 vCPU-minutes."]}}